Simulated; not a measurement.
{"film": "amorphous In–Zn oxide (In:Zn = 1:2)", "defect": "an oxygen vacancy", "method": "Plane-wave PAW DFT in VASP 6.6.1, with the potentials In_d, Ga_d_GW, Zn, O and H, at 450 eV, in a periodic amorphous cell of about 72 metal atoms, made self-consistent at the one k-point (¼, ¼, ¼). Each run begins with a rough one in PBEsol, which in a charged cell gives a BRMIX warning, as it starts from neutral atoms. Every run is a single point at a structure that r²SCAN relaxed in our DFT code, in a cell that a learned potential had quenched. A defect's structure is a minimum from a search about one site. It needn't be the lowest there, nor its charge the stable one. The cell has one defect for about 100 O, and a uniform background cancels any charge. Its O are matched to the perfect film's by the least movement, which also names any vacant site, and a distance from the defect is from the nearest of that site and its H. r²SCAN and LAK are meta-GGAs, and HSE06 is a screened hybrid. A shift is a core electron's binding energy, as XPS sees it, less its element's mean in the perfect cell. An initial-state shift has no hole, and is that of the depth of r²SCAN's 1s level, for the metals too. A shift with the hole comes from the cost in total energy of taking an electron from one atom's O 1s, In 3d, Ga 2p or Zn 2p shell and out of the cell, while the valence electrons relax, without spin, and the atoms and the other core electrons are held. That cost less the 1s level's depth is set against its mean over eight O, or two atoms of that metal, drawn at random from the perfect cell, and the difference is added to the initial-state shift. A defect's cell is aligned with the perfect one on the levels of the half of the atoms that lie furthest from the defect. The atoms described are any hydroxyl's O, the nearest metal to any H on metal and, where electrons are trapped, the nearby metal or pair of metals whose spheres gain most s electrons in r²SCAN. Beside an H, those must also match the metals that hold the electrons in our DFT code. If that leaves no O or no metal, the most changed one is added, which is that within 4 Å whose 1s level the defect moves most, up or down. In, Ga and Zn count as bonded to O within 2.65, 2.35 and 2.5 Å, and to H within 2.45, 2.2 and 2.25, and H to O within 1.3.", "film's_making": "The film is modelled by 7 cubic, periodic and stoichiometric cells of 156 atoms, with no surface and no hydrogen of their own. A learned potential cooled each from a melt, at 10 K/ps from 1,900 to 700 K, at no pressure. 1 more of this film's cells was dropped for beginning to crystallise. r²SCAN relaxed the cells to zero pressure, though a cube keeps a shear stress of about 1 GPa, and aged them: it put a vacancy (neutral, and +2) or a proton at each O, or a hydride beside each metal atom, relaxed, undid that and relaxed again, and kept any form that was over 0.04 eV lower with no O–O or metal–metal bond. A wider search can still find lower ones. A sputtered or ALD film isn't made so, and its structure may differ.", "known_errors": "An initial-state shift can have the wrong sign beside a defect: in our first 450 or so defects, r²SCAN's hole added 0.4 to 1.0 eV at a hydroxyl, and took 0.3 to 1.0 eV from a metal with trapped electrons, 0.2 ± 0.1 from a hydride's metal and 0.1 ± 0.2 from an O beside a vacancy. Beside a charged defect that was alone, with no free carriers, the shifts would be roughly 0.2 eV higher for each positive charge and lower for each negative one, which can be 100% of them, and that isn't added. The few drawn atoms leave the zero of the shifts with a hole unsure by about 0.04 eV, or 8% of a shift of 0.5 eV. In five defects' cells, a cutoff of 600 eV or four k-points moved r²SCAN's shifts by at most 0.01 eV, or 2% of their mean size. Between gases, such shifts were within about 5% of those of PySCF with all electrons, though each metal had only two or three gases. No larger cell was tried, and no second code has repeated a film.", "lab_check": "Against hydroxyls' measured O 1s shifts in eight crystalline hydroxides and oxyhydroxides, r²SCAN's were 14% (0.16 eV) off on average, mostly too small, which passes our bar of 25%. LAK's and HSE06's were 12% off. In amorphous InGaZnO₄, ZnGa₂O₄ and ZnAl₂O₄, seven separations of O 1s from a metal's line, less the same in that metal's own oxide, were 92% (0.23 eV) off in r²SCAN, which misses that bar, though the sources themselves scatter by 0.1 to 0.3 eV. The shifts of metal–metal bonds in GaSe and InSe had the right sign and were 33% too small, but are too few for a test. No shift at a vacancy or a hydride was checked.", "series": "XPS shifts: oxygen vacancies in amorphous In–Zn oxide (In:Zn = 1:2)", "cell": {"name": "cell 1, site 154", "atoms_with_no_defect": "In24 Zn48 O84", "side_Å": 12.46, "film's_density_g/cm³": 6.17}, "charge": "0", "metals_about_the_vacant_site_in_the_perfect_film": "In2Zn2", "atoms_within_4_Å_of_the_defect_or_described_below,_by_their_numbers_in_this_cell,_xyz_in_Å": "the vacant site: 0.00 0.00 0.00; Zn 66: 1.30 -0.89 -0.55; In 14: -0.77 0.95 -1.27; In 4: 1.20 1.27 1.17; O 114: 0.90 -2.19 0.84; O 92: -2.58 0.89 -0.10; Zn 38: -0.97 -2.60 0.81; O 85: 2.88 -0.10 0.34; O 95: 0.57 0.24 2.97; O 99: 0.54 0.95 -2.99; O 84: -0.20 2.88 1.42; O 139: 1.67 2.68 -0.68; O 115: -1.77 -0.51 -2.65; O 72: 1.70 -1.46 -2.38; Zn 24: -2.21 2.48 1.04; Zn 45: -3.34 -0.61 0.88; Zn 33: 0.04 -0.90 -3.43; O 113: -2.70 -2.31 0.11; O 126: -1.22 -1.97 2.75; O 125: -1.19 3.05 -1.56; Zn 65: -1.59 0.00 3.28; In 15: 0.91 -1.94 2.96; Zn 54: -2.49 -2.14 -1.87", "about_this_form": ["In r²SCAN this form's highest filled level lies over the conduction edge or within 0.3 eV of it, so in a larger cell the band may take its electrons."], "atoms": [{"line": "O 1s of atom 114", "is": "the most changed O within 4 Å", "neighbours_(and_how_many_O_each_metal_has)": "Zn at 1.92 Å (4 O), Zn at 1.94 Å (3 O), Zn at 2.05 Å (4 O), In at 2.14 Å (6 O)", "from_the_defect_Å": 2.52, "in_the_perfect_film": "Zn at 1.94 Å (4 O), Zn at 1.95 Å (4 O), Zn at 1.96 Å (4 O), In at 2.12 Å (6 O)", "moved_from_there_Å": 0.15, "initial-state_shift_in_r²SCAN_eV": 0.04, "of_which_the_change_from_the_perfect_film_eV": 0.22, "shift_with_the_hole_eV": {"r²SCAN": 0.11, "LAK": 0.06, "HSE06": 0.09}}, {"line": "In 3d of atom 14", "is": "a metal with a share of the trapped electrons", "neighbours": "O at 2.16, 2.16, 2.16 and 2.25 Å; nearest metal Zn at 2.87 Å", "from_the_defect_Å": 1.77, "in_the_perfect_film": "O at 2.09, 2.09, 2.13, 2.13 and 2.18 Å; nearest metal Zn at 2.99 Å", "moved_from_there_Å": 0.34, "s_electrons_gained_in_r²SCAN": 0.08, "initial-state_shift_in_r²SCAN_eV": 0.04, "of_which_the_change_from_the_perfect_film_eV": 0.34, "shift_with_the_hole_eV": {"r²SCAN": -0.57, "LAK": -0.6, "HSE06": -0.64}}, {"line": "In 3d of atom 4", "is": "a metal with a share of the trapped electrons", "neighbours": "O at 2.15, 2.16, 2.16, 2.33 and 2.37 Å; nearest metal Zn at 2.76 Å", "from_the_defect_Å": 2.1, "in_the_perfect_film": "O at 2.13, 2.15, 2.16, 2.16, 2.31 and 2.34 Å; nearest metal Zn at 2.99 Å", "moved_from_there_Å": 0.09, "s_electrons_gained_in_r²SCAN": 0.06, "initial-state_shift_in_r²SCAN_eV": 0.29, "of_which_the_change_from_the_perfect_film_eV": 0.42, "shift_with_the_hole_eV": {"r²SCAN": -0.22, "LAK": -0.24, "HSE06": -0.27}}], "other_atoms_within_4_Å": {"columns": "the atom (and its neighbours), its distance from the defect in Å, its initial-state shift in r²SCAN, and the change in that from the perfect film, in eV", "rows": ["Zn 66 (3 O, was 4 O) 1.67 0.57 0.61", "O 92 (In2Zn2) 2.73 -0.04 0.02", "Zn 38 (4 O) 2.89 0.06 -0.11", "O 85 (InZn3) 2.90 0.03 -0.05", "O 95 (In2Zn2) 3.03 0.22 0.15", "O 99 (InZn3) 3.18 -0.46 -0.18", "O 84 (In3Zn) 3.22 0.10 0.15", "O 139 (In3Zn) 3.23 -0.06 0.03", "O 115 (InZn3) 3.23 -0.06 -0.15", "O 72 (InZn3) 3.27 0.45 -0.09", "Zn 24 (4 O, was 5 O) 3.48 0.00 0.01", "Zn 45 (4 O) 3.51 -0.15 -0.12", "Zn 33 (4 O) 3.55 0.06 -0.08", "O 113 (Zn4) 3.56 0.39 0.01", "O 126 (In2Zn2) 3.60 0.11 -0.04", "O 125 (In2Zn) 3.63 -0.47 -0.12", "Zn 65 (5 O) 3.65 -0.03 0.01", "In 15 (6 O) 3.66 -0.04 0.01", "Zn 54 (4 O) 3.78 -0.04 -0.08"]}, "initial-state_shifts_in_r²SCAN_of_the_cell's_83_O": {"mean_change_from_the_perfect_film_of_the_12_within_4_Å_eV": -0.01, "greatest_eV": {"here": 0.66, "at_the_same_sites_in_the_perfect_film": 0.64}, "number_over_+0.8_eV": {"here": 0, "at_the_same_sites_in_the_perfect_film": 0}}, "mean_seconds_for_one_hole_on_16_vCPUs,_with_the_last_two_starting_from_r²SCAN's_orbitals": {"the start in PBEsol": 221, "r²SCAN": 364, "LAK": 355, "HSE06": 2024}, "run_times": ["r²SCAN ground state, with core levels and field gradients, in VASP, 2 runs (155 to 156 atoms): 449 to 585 s each on 16 vCPUs (AMD EPYC).", "single points with a core hole in r²SCAN, then LAK, then HSE06, in VASP, 3 runs (155 atoms): 2,110 to 3,915 s each on 16 vCPUs (AMD EPYC, Intel Xeon).", "LAK ground state, with core levels and field gradients, in VASP (155 atoms): 474 s on 16 vCPUs (AMD EPYC).", "HSE06 ground state, with core levels and field gradients, in VASP (155 atoms): 3,174 s on 16 vCPUs (AMD EPYC)."]}